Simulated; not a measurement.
{"formula": "K2AuVS4", "space_group": "Fddd", "property": "orbital make-up of the electronic states", "method": {"name": "r²SCAN+rVV10, with Löwdin's projections of the states", "program": "our DFT code", "known_error": "In our tests on 61 crystals, our DFT code and VASP agreed within 0.05 eV on a centre and 1 point on a share nine times in ten, but another choice of orbitals often changes a share by 10 to 60% of itself, and typically moves a centre by 0.1 eV, or by 0.3 for an early metal's d and 0.7 for a metal's p."}, "notes": ["Our DFT code projects the states on free atoms' orbitals, made orthogonal by Löwdin's method, and our own script averages over energy, so counts and shares are approximate.", "A shell's centre is the mean energy of the middle 80% of its filled states, over all its element's atoms, and its marks are the means around their 10% and 90% points. Its count includes its share of the bonds, so a formally empty shell has one too.", "Energies are from the valence-band top, and states are counted down to −12 eV, or −17 for K 3p, V 3d and S 3p. A shell may have gaps between its marks, so its centre is a mean and needn't be a level. Weight in a distant band can pull a mark far out, and the centre too.", "The shares of the highest filled and the lowest empty state are means over any states that are degenerate with them. Those within 0.3 eV can differ, since a flatter band nearby can outweigh that state.", "The rest of the states lies in shells that aren't named, such as most elements' outer s, or in no orbital, as between the atoms. Most metals' empty p shells aren't projected on, so their neighbours' counts and shares take in part of that weight.", "These states are calculated without spin–orbit coupling, which would split Au 5d."], "caution": "The crystal's structure or ground state is in some doubt; see the notes after the results.", "values": {"filled_shells": {"K 3p": {"electrons_per_atom": 6.0, "centre_eV": -14.1, "lower_mark_eV": -14.2, "upper_mark_eV": -13.9}, "Au 5d": {"electrons_per_atom": 9.4, "centre_eV": -4.36, "lower_mark_eV": -5.5, "upper_mark_eV": -1.5}, "V 3d": {"electrons_per_atom": 3.8, "centre_eV": -3.06, "lower_mark_eV": null, "upper_mark_eV": -1.6}, "S 3p": {"electrons_per_atom": 4.7, "centre_eV": -2.96, "lower_mark_eV": -5.2, "upper_mark_eV": -0.8}}, "shares_within_0.3_eV_of_the_valence_band_top_percent": {"S 3p": 76, "Au 5d": 15, "V 3d": 6, "the rest": 3}, "shares_within_0.3_eV_of_the_conduction_band_bottom_percent": {"V 3d": 67, "S 3p": 25, "Au 5d": 2, "the rest": 7}, "shares_of_the_highest_filled_state_percent": {"S 3p": 77, "Au 5d": 15, "V 3d": 5, "the rest": 3}, "shares_of_the_lowest_empty_state_percent": {"V 3d": 67, "S 3p": 18, "Au 5d": 2, "the rest": 13}}, "structure": {"origin_choice": 2, "cell": {"a": 5.604, "b": 12.783, "c": 22.672}, "sites": [["K", "16g", 0.125, 0.125, 0.3037], ["Au", "8a", 0.125, 0.125, 0.125], ["V", "8b", 0.125, 0.125, 0.625], ["S", "32h", 0.0855, 0.2726, 0.8181]], "relaxed_in": "r²SCAN+rVV10", "starting_structure": "a calculated one from the Alexandria database"}, "ground_state": {"method": "r²SCAN+rVV10", "program": "our DFT code", "energy_above_hull_meV_per_atom": 58, "magnetic_order": "none"}, "notes_on_the_results": {"notes": ["Part of V 3d lies far down, among the s bands, which pull its lower mark down to −6.9 eV, so that isn't given as a value.", "The highest energy at which K 3p holds most of the states is −13.98 eV, and the next band begins 0.25 eV above that.", "The remaining notes are on the crystal's structure and ground state.", "At its size, the gap in r²SCAN+rVV10 is typically 20 to 40% too narrow, by our tests, and can be under half the real one."]}, "run_times": {"this_property": ["Our DFT code, r²SCAN+rVV10 single point with density of states (16 atoms, 5×5×5 k-mesh, 11×11×11 k-mesh for the density of states): 56 s on 16 vCPUs (Intel Xeon)."]}}